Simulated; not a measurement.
{"formula": "Mn5CrO12", "space_group": "C2/m", "property": "band gap", "method": {"name": "HSE06, without phonons or spin–orbit coupling", "program": "dft", "known_error": "In our tests on 44 magnetic insulators of 3d metals, HSE06 missed the measured gap, mostly an edge of absorption, by 0.7 eV on average, and was usually too wide."}, "notes": ["Whether the gap is direct is left open, since the calculated cell is nearly 3 copies of a smaller one, whose bands it folds together.", "The remaining notes are on the crystal's structure and ground state.", "r²SCAN+U+rVV10 can choose the wrong magnetic order, or give one to a crystal that really has none."], "values": {"band_gap_eV": 2.12, "gap_type": null, "least_direct_gap_eV": null, "sizes_of_the_largest_moments_within_atomic_spheres_μB": {"Mn": 2.71, "Cr": 1.75}}, "structure": {"cell": {"a": 4.967, "b": 8.604, "c": 8.951, "beta": 100.66}, "sites": [["Mn", "2a", 0, 0, 0], ["Mn", "4g", 0, 0.3333, 0], ["Mn", "4h", 0, 0.1667, 0.5], ["Cr", "2d", 0, 0.5, 0.5], ["O", "4i", 0.1293, 0, 0.3927], ["O", "4i", 0.2977, 0, 0.8927], ["O", "8j", 0.2025, 0.1666, 0.1073], ["O", "8j", 0.1317, 0.3325, 0.3927]], "relaxed_in": "r²SCAN+U+rVV10 (U = 1.7 eV on Mn and 1 eV on Cr)", "starting_structure": "a calculated one from the Alexandria database"}, "ground_state": {"method": "r²SCAN+U+rVV10", "program": "dft", "energy_above_hull_meV_per_atom": 104, "band_gap_eV": 0.67, "magnetic_order": "ferromagnetic"}, "run_times": {"this_property": ["HSE06 single point with band energies (18 atoms, 45 k-points, bands at 9 k-points, spin-polarised): 76 s on 16 vCPUs (AMD EPYC)."]}}